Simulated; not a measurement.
{"formula": "Rb2PtAs2", "space_group": "Cmcm", "property": "Seebeck coefficient against doping and temperature", "of": {"carriers": "holes"}, "method": {"name": "Boltzmann equation at a constant relaxation time, on HSE06's bands with spin–orbit coupling, as our own script fitted them to its levels and r²SCAN's", "program": "The DFT code and BoltzTraP2 26.3.1", "known_error": "In our tests on 16 doped crystals with gaps under 1 eV in r²SCAN, it missed 66 measured coefficients by 20 μV/K in the median, and nine in ten by under 70."}, "notes": ["BoltzTraP2 interpolated the bands from 637 k-points that symmetry leaves distinct, and misses further points near the edges by about 1 meV.", "Each mass is that of one parabolic band with as many holes and the same conductivity or Seebeck coefficient. Those are of the holes alone, and count the undoped crystal's own among them.", "While one sign of carrier conducts, the coefficient depends on how the relaxation time changes with energy, and not on its length. The second set of values has scattering in proportion to the density of states, which in doped crystals missed measurements by more, nearly always falling short, and sometimes had the wrong sign.", "The highest power factor is sought among the dopings of 10¹⁷ to 10²¹ per cm³ that give the coefficient the carriers' own sign, and leave the Fermi level within 0.5 eV of the gap.", "Doping only moves the Fermi level in the static crystal's bands, which is crude at 10²¹ per cm³. Phonon drag and polarons are left out, and whether the crystal can be so doped or so heated isn't calculated."], "caution": "Some of these results are doubtful; see the notes after them.", "structure": {"cell": {"a": 6.592, "b": 14.595, "c": 6.214}, "sites": [["Rb", "4c", 0, 0.2048, 0.25], ["Rb", "4c", 0, 0.5848, 0.25], ["Pt", "4a", 0, 0, 0], ["As", "8g", 0.1837, 0.8937, 0.25]], "relaxed_in": "r²SCAN+rVV10", "starting_structure": "a calculated one from the Materials Project"}, "values": {"net_doping_per_cm3": [1e+18, 1e+19, 1e+20, 1e+21], "seebeck_coefficient_microvolt_per_K": {"300 K": [651, 453, 253, 40], "600 K": [684, 485, 285, 70], "900 K": [501, 500, 302, 91]}, "seebeck_coefficient_with_scattering_by_density_of_states_microvolt_per_K": {"300 K": [683, 484, 286, 63], "600 K": [713, 514, 314, 88], "900 K": [496, 518, 320, 96]}, "seebeck_coefficient_by_axis_microvolt_per_K": {"a": {"300 K": [562, 363, 157, 14], "600 K": [649, 478, 291, 356], "900 K": [-865, 164, 548, 399]}, "b": {"300 K": [693, 495, 299, 105], "600 K": [764, 567, 368, 156], "900 K": [-373, 566, 410, 203]}, "c": {"300 K": [652, 453, 253, 40], "600 K": [684, 485, 285, 70], "900 K": [662, 501, 302, 89]}}, "conductivity_over_relaxation_time_1e18_per_ohm_m_s": {"300 K": [0.037, 0.37, 3.6, 32], "600 K": [0.034, 0.34, 3.3, 29], "900 K": [0.038, 0.31, 3.1, 27]}, "conductivity_over_relaxation_time_by_axis_1e18_per_ohm_m_s": {"a": {"300 K": [0.00033, 0.0033, 0.028, 0.039], "600 K": [0.00017, 0.0017, 0.015, 0.13], "900 K": [0.012, 0.004, 0.028, 0.5]}, "b": {"300 K": [5e-05, 0.0005, 0.0051, 0.093], "600 K": [7.7e-05, 0.00077, 0.008, 0.13], "900 K": [0.00038, 0.0011, 0.011, 0.16]}, "c": {"300 K": [0.11, 1.1, 11, 95], "600 K": [0.1, 1.0, 10, 88], "900 K": [0.1, 0.92, 9.1, 80]}}, "undoped_seebeck_coefficient_microvolt_per_K": {"600 K": -274, "900 K": -177}, "undoped_seebeck_coefficient_with_scattering_by_density_of_states_microvolt_per_K": {"600 K": -500, "900 K": -194}, "undoped_seebeck_coefficient_by_axis_microvolt_per_K": {"a": {"600 K": -1112, "900 K": -803}, "b": {"600 K": -1068, "900 K": -736}, "c": {"600 K": 677, "900 K": 507}}, "undoped_conductivity_over_relaxation_time_1e18_per_ohm_m_s": {"600 K": 0.00043, "900 K": 0.026}, "undoped_conductivity_over_relaxation_time_by_axis_1e18_per_ohm_m_s": {"a": {"600 K": 0.00067, "900 K": 0.039}, "b": {"600 K": 1.6e-05, "900 K": 0.00093}, "c": {"600 K": 0.00061, "900 K": 0.037}}, "undoped_carriers_of_each_sign_per_cm3": {"600 K": 4800000000000000.0, "900 K": 3.2e+17}, "fermi_level_below_the_valence_band_top_eV": {"300 K": [-0.15, -0.09, -0.03, 0.1], "600 K": [-0.33, -0.21, -0.08, 0.1], "900 K": [-0.51, -0.34, -0.15, 0.1]}, "conductivity_mass_in_electron_masses": {"300 K": [0.77, 0.77, 0.78, 0.89], "600 K": [0.84, 0.84, 0.85, 0.96], "900 K": [0.91, 0.91, 0.92, 1.1]}, "seebeck_mass_in_electron_masses": {"300 K": [3.4, 3.4, 3.2, 1.4], "600 K": [2.2, 2.2, 2.1, 1.2], "900 K": [1.7, 1.7, 1.6, 1.1]}, "highest_power_factor_over_relaxation_time_1e10_W_per_m_K2_s": {"300 K": 26, "600 K": 34, "900 K": 38}, "doping_at_that_power_factor_per_cm3": {"300 K": 2e+20, "600 K": 3e+20, "900 K": 3e+20}, "seebeck_coefficient_at_that_power_factor_microvolt_per_K": {"300 K": 184, "600 K": 192, "900 K": 193}, "gap_of_these_bands_eV": 1.15}, "ground_state": {"method": "r²SCAN+rVV10", "program": "dft", "energy_above_hull_meV_per_atom": 0, "magnetic_order": "none"}, "notes_on_the_results": {"notes": ["The bands are r²SCAN's, corrected by a fit to HSE06's own levels at 38 k-points. Near the edges the fit misses a point that is left out of it by about 6 meV, on average.", "The bands have a gap of 1.15 eV, against a gap of 0.60 eV in r²SCAN with spin–orbit coupling.", "Within 0.3 eV of their top, the valence bands have maxima at the zone-boundary point k = (0, 1, 0) (one valley). Here k is in the reciprocal axes of the conventional cell. Near the conduction band's bottom the fit misses one of HSE06's own levels by 27 meV. Valleys with a barrier of under 15 meV between them count as one.", "The undoped crystal's own electrons and holes change the coefficient by 10 μV/K or more up to 10¹⁸ per cm³ at 900 K, and the second set's often at heavier doping and lower temperature too. Those values hang on the gap, and on giving electrons and holes the same relaxation time.", "The undoped values hang on the gap, and the coefficient above all on the assumption that electrons and holes have the same relaxation time. At 600 K they hold only for a perfect crystal, since a real one's defects can outnumber so few carriers. At 600 K the coefficient can be tens of μV/K off, since the sums count no state over 18 kT from the Fermi level. At 300 K the gap is too wide for the sums to give them.", "The values without an axis are for grains of all orientations side by side. It can conduct under 5% as well along a and along b as it does at best, so the coefficient there is of little use, and a few carriers of the other sign can set it.", "The remaining notes are on the crystal's structure and ground state.", "An estimate puts this formula's other structure higher. It rests on a stored DFT result in the DFT code's r²SCAN, shifted by a fit to the scale of the DFT code's r²SCAN+rVV10. Only the shift depends on a structure that a learned potential relaxed.", "At its size, the gap in r²SCAN+rVV10 is typically 20 to 40% too narrow, by our tests, and can be under half the real one."]}, "run_times": {"this_property": ["r²SCAN single point, 2 runs (10 atoms): 9 s (36 k-points) and 12 s (128 k-points) on 4 vCPUs (AMD EPYC).", "r²SCAN single point with band energies (10 atoms, 96 k-points, bands at 97 k-points): 9 s on 16 vCPUs (AMD EPYC).", "r²SCAN single point with band energies, 3 runs (10 atoms, 96 k-points): from 12 s (bands at 10 k-points) to 21 s (bands at 52 k-points) on 4 vCPUs (AMD EPYC), summing to 53 s.", "r²SCAN+SOC single point with band energies, 13 runs (10 atoms, 64 k-points): from 11 s (bands at 8 k-points) to 51 s (bands at 86 k-points) on 16 vCPUs, summing to 5.7 min.", "Gaussian-process model of a hybrid's correction to the bands, 3 runs: 1 to 2 s each on 4 vCPUs (AMD EPYC), summing to 5 s.", "HSE06+SOC single point with band energies, 3 runs (10 atoms, 3×3×3 k-mesh, light settings): from 56 s (bands at 9 k-points) to 1.7 min (bands at 12 k-points) on 32 vCPUs, summing to 3.9 min.", "BoltzTraP2, band interpolation and Boltzmann transport (10 atoms, 8 bands, 637 irreducible k-points): 14 s on 4 vCPUs (AMD EPYC).", "BoltzTraP2, band interpolation and search for valleys (10 atoms, 8 bands, 637 irreducible k-points): 11 s on 4 vCPUs (AMD EPYC).", "Together these used 3.7 vCPU-hours."]}}